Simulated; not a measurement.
{"formula": "HfO2", "space_group": "Fm-3m", "property": "lattice thermal conductivity", "of": {"temperature_K": 300}, "method": {"name": "harmonic phonons by finite displacements in r²SCAN", "program": "Our DFT code for the forces and phonopy 4.13 for the interpolation, with our own scripts for the force constants and sums", "known_error": "In our tests of r²SCAN, 11 of 136 crystals with a measured structure had an imaginary mode, and in 7 crystals whose lowest mode was at 20i to 73i cm⁻¹, VASP's lay within 9 cm⁻¹ of it."}, "notes": ["The values leave out spin–orbit coupling.", "The remaining notes are on the crystal's structure and ground state.", "The gap in r²SCAN is typically 20 to 30% too narrow, by our tests."], "structure": {"cell": {"a": 5.058}, "sites": [["Hf", "4a", 0, 0, 0], ["O", "8c", 0.25, 0.25, 0.25]], "relaxed_in": "r²SCAN", "starting_structure": "a calculated one from the Materials Project"}, "values": {"conductivity_W_per_m_K": null}, "ground_state": {"method": "r²SCAN", "program": "our DFT code", "energy_above_hull_meV_per_atom": 81, "magnetic_order": "none"}, "notes_on_the_results": {"notes": ["No conductivity was calculated, since the Boltzmann equation needs every phonon to be real.", "There are imaginary modes at 4 of the 19 wavevectors that were calculated. The lowest calculated mode is 230i cm⁻¹ at X. It has 100% of its kinetic energy on O, and moves the atoms mostly along the wavevector. O moves furthest. So the crystal would distort at 0 K, unless zero-point motion prevents it. Heat can make such a structure stable, which harmonic phonons can't show.", "The remaining notes are on the crystal's structure and ground state.", "The crystal lies 81 meV per atom above another structure of this formula, a measured one (COD 1528988) in space group P2_1/c."]}, "run_times": {"this_property": ["Our DFT code, r²SCAN single point, 15 runs: from 5 s (3 atoms, 8×8×8 k-mesh) to 29 s (12 atoms, 128 k-points) on 4 vCPUs (AMD EPYC), summing to 4.7 min.", "Our DFT code, r²SCAN single point, 26 runs (24 atoms, 64 k-points): 11 to 21 s each on 16 vCPUs (AMD EPYC), summing to 7.3 min.", "Our DFT code, r²SCAN DFPT permittivity and Born charges with their ground state (3 atoms, 7×7×7 k-mesh, 7×7×7 k-mesh for the density and further k-points of its own for the field's response): 7 s on 4 vCPUs (AMD EPYC).", "phonopy, phonon spectrum and thermal properties from given force constants (3 atoms): 3 s on 4 vCPUs (AMD EPYC).", "phonopy, phonon density of states from given force constants (3 atoms): 8 s on 4 vCPUs (AMD EPYC).", "Together these used 2.3 vCPU-hours."]}}